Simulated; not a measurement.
{"formula": "InAl3P4", "space_group": "P-43m", "property": "a dopant's or impurity's charge states, levels and formation energy", "of": {"defect": "Nb on Al's site"}, "series": ["Guests on Al's site in InAl3P4 (P-43m)", "Nb on Al's site in different crystals"], "results": {"r²SCAN": {"method": {"name": "r²SCAN supercell at one k-point, searched from several starting structures in PBEsol, corrected for its size, and set against HSE06's band edges, with the energies of the states that are stable or nearly so from a larger supercell of 96 atoms", "program": "VASP 6.6.1 for the supercells and the alignment of the band edges, and our DFT code for the host's permittivities, gap in HSE06 and competing phases, with our own scripts for the search, the relaxations and the size correction", "known_error": "As it's run here, against 33 measured levels of 4d and 5d metals on a site (21 in Si or Ge), this method was 0.18 eV off on average, or 14% of the gap (35% at worst), and mostly too high, where guessing mid-gap is 26% off. Any that it didn't find in the gap (5) count as at its edge. That passed our mark. The tests of the method as it's run here weren't blind: the calculation, and our rules for which values count, were refined after results on those cases had been seen, though nothing was fitted to them. Formation energies were checked only for 8 interstitial 3d metals in Si, and were 0.43 eV (16%) from measured ones on average, and mostly too low.", "formation_energies": "They are VASP's, all shifted by under 0.01 eV, which is our DFT code's difference from it on single points at a charge of 0, each with its own elements. That is because VASP's PAW files here are lighter."}, "values": {"host_band_gap_in_HSE06_eV": 2.4, "stable_charges": [2, 1, 0, -1], "transition_levels": [{"charges": "+2/+1", "above_valence_band_eV": 0.41, "below_conduction_band_eV": 1.99}, {"charges": "+1/0", "above_valence_band_eV": 1.11, "below_conduction_band_eV": 1.29}, {"charges": "0/-1", "above_valence_band_eV": 2.38, "below_conduction_band_eV": 0.02}], "formation_energy_with_fermi_level_at_valence_band_top_eV": {"+2": 1.12, "+1": 1.54, "0": 2.65, "-1": 5.03, "-2": 8.04}, "formation_energy_with_fermi_level_in_mid_gap_eV": 2.65, "growth_for_these_energies": {"favours_the_defect": "most", "chemical_potentials_from_elements_at_0_K_eV": {"Nb": -1.45, "Al": -0.74}, "in_equilibrium_with": ["the phases into which the crystal would decompose, in its place", "solid AlP from the Materials Project", "solid NbP from the Materials Project"]}, "unpaired_electrons": {"+2": 0, "+1": 1, "0": 2, "-1": 3}, "capture_of_a_carrier": {"charge_before": 1, "captures": "electron", "zero_phonon_line_eV": 1.29, "relaxation_energy_eV": 0.13, "mean_phonon_energy_meV": 38, "huang_rhys_factor": 3.5, "classical_barrier_to_nonradiative_capture_eV": 2.49, "emission_peak_if_radiative_eV": 1.15, "emission_width_at_300_K_eV": 0.21}}, "bader_charges": {"method": "Bader's partition of r²SCAN's density in our DFT code, on VASP's structures and spins, in units of e. They are usually much smaller than formal charges.", "by_the_cell's_charge": {"+2": {"guest": 1.63, "atom_that_it_replaces": 2.2, "nearest_neighbours": [{"element": "P", "count": 4, "mean_charge": -1.5, "in_the_perfect_crystal": -1.89}]}, "+1": {"guest": 1.51, "atom_that_it_replaces": 2.2, "nearest_neighbours": [{"element": "P", "count": 4, "mean_charge": -1.6, "in_the_perfect_crystal": -1.89}]}, "0": {"guest": 1.35, "atom_that_it_replaces": 2.2, "nearest_neighbours": [{"element": "P", "count": 4, "mean_charge": -1.67, "in_the_perfect_crystal": -1.89}]}, "−1": {"guest": 1.2, "atom_that_it_replaces": 2.2, "nearest_neighbours": [{"element": "P", "count": 4, "mean_charge": -1.73, "in_the_perfect_crystal": -1.89}]}}}, "second_code": {"method": "Our DFT code repeated the stable states in r²SCAN as single points on VASP's structures and spins, with its own PAW files and its own energies of the elements. It then searched each for a lower electronic state, with the spin free and the atoms held. The structures, the band edges, any change in a larger supercell and any hydrogen-like estimate are taken from the first calculation, so those aren't checked.", "levels_above_valence_band": {"(+2/+1)": {"VASP_eV": 0.41, "dft_eV": 0.42, "difference_as_percent_of_the_gap": 0.4}, "(+1/0)": {"VASP_eV": 1.11, "dft_eV": 1.11, "difference_as_percent_of_the_gap": -0.1}, "(0/−1)": {"VASP_eV": 2.38, "dft_eV": 2.38, "difference_as_percent_of_the_gap": -0.1}}, "formation_energy_from_the_elements_in_mid_gap": {"VASP_eV": 1.93, "dft_eV": 1.93, "difference_as_percent": 0.0}, "search_by_charge": {"+2": "It found no state more than 0.05 eV lower.", "+1": "It found no state more than 0.05 eV lower.", "0": "It found no state more than 0.05 eV lower.", "−1": "It found no state more than 0.05 eV lower."}}, "g0w0": {"method": "Our DFT code ran G₀W₀ from r²SCAN, without spin–orbit coupling, on the host's own cell, with a k-mesh of 3×3×3, and on the defect's closed shells, with the supercell's 48 sites and one k-point. A closed shell's quasiparticle gives the level with the atoms held, and our own code corrects that for the cell's size, taking its charge as a point. VASP's energy of the relaxation that follows is added where an electron leaves, and subtracted where one arrives. A level that takes several electrons at once is the mean of its steps. These levels weren't converged in the cell's size or checked against measurements, and a d or f level can depend strongly on the functional from which G₀W₀ starts.", "host's_gap_eV": 2.68, "levels": {"(+2/+1)": {"r²SCAN's_level_as_percent_of_HSE06's_gap": 17, "G₀W₀'s_level_above_its_valence_band_eV": 0.58, "as_percent_of_its_gap": 22, "steps": [{"from_charge": 2, "to_charge": 1, "G₀W₀'s_level_with_the_atoms_held_eV": 0.69, "r²SCAN's_relaxation_energy_eV": 0.15, "change_in_a_larger_supercell_eV": 0.04}]}}}}, "HSE06": {"method": {"name": "HSE06 supercell at one k-point, with the atoms relaxed from where r²SCAN left them after a search in PBEsol, and corrected for its size, with r²SCAN's changes of energy in a larger supercell of 96 atoms", "program": "Our DFT code, after the semilocal runs in VASP 6.6.1, with our own scripts for the search, the relaxations and the size correction", "known_error": "As it's run here, against 33 measured levels of 4d and 5d metals on a site (21 in Si or Ge), this method was 0.12 eV off on average, or 10% of the gap (32% at worst), and mostly too high, where guessing mid-gap is 26% off. Any that it didn't find in the gap (6) count as at its edge. That passed our mark. The tests of the method as it's run here weren't blind: the calculation, and our rules for which values count, were refined after results on those cases had been seen, though nothing was fitted to them."}, "values": {"host_band_gap_eV": 2.4, "stable_charges": [2, 1, 0, -1], "transition_levels": [{"charges": "+2/+1", "above_valence_band_eV": 0.25, "below_conduction_band_eV": 2.15}, {"charges": "+1/0", "above_valence_band_eV": 1.02, "below_conduction_band_eV": 1.38}, {"charges": "0/-1", "above_valence_band_eV": 2.31, "below_conduction_band_eV": 0.09}]}}, "DD-RSH-CAM": {"method": {"name": "DD-RSH-CAM supercell at one k-point, with the atoms relaxed from where r²SCAN left them after a search in PBEsol, and corrected for its size, with r²SCAN's changes of energy in a larger supercell of 96 atoms", "program": "Our DFT code, after the semilocal runs in VASP 6.6.1, with our own scripts for the search, the relaxations and the size correction", "known_error": "As it's run here, against 31 measured levels of 4d and 5d metals on a site (21 in Si or Ge), this method was 0.17 eV off on average, or 13% of the gap (32% at worst), and mostly too high, where guessing mid-gap is 25% off. Any that it didn't find in the gap (6) count as at its edge. That passed our mark. It gave no value for 2 more. The tests of the method as it's run here weren't blind: the calculation, and our rules for which values count, were refined after results on those cases had been seen, though nothing was fitted to them."}, "values": {"host_band_gap_eV": 2.55, "stable_charges": [2, 1, 0, -1], "transition_levels": [{"charges": "+2/+1", "above_valence_band_eV": 0.3, "below_conduction_band_eV": 2.25}, {"charges": "+1/0", "above_valence_band_eV": 1.07, "below_conduction_band_eV": 1.48}, {"charges": "0/-1", "above_valence_band_eV": 2.4, "below_conduction_band_eV": 0.15}]}}}, "formation_energy_from_the_elements_in_mid_gap": {"about": "The guest comes from its element at 0 K, and any atom that it replaces returns to its own, so no compound limits their chemical potentials. The Fermi level is in the middle of HSE06's gap, and each method has its own lowest charge there. The elements have r²SCAN's structures and magnetic orders in each method, but for weak moments and moves worth under 0.05 eV, and any change that r²SCAN found in a larger supercell is added in each. Unless it's noted otherwise, the r²SCAN and rev-vdW-DF2 values are VASP's, shifted by our DFT code's difference from it on single points in r²SCAN. The HSE06 value comes from the same code and supercells as its levels, with no dispersion forces. The rev-vdW-DF2 value comes from single points in VASP on r²SCAN's structures and spins, at each charge within 0.5 eV of the lowest in r²SCAN. HSE06's and rev-vdW-DF2's formation energies haven't been checked against measurements. The charge in mid-gap is 0 in r²SCAN, 0 in HSE06, +1 in rev-vdW-DF2. HSE06's value rests on elemental Nb, and a hybrid is poorly suited to a metal with partly filled d bands.", "r²SCAN": {"program": "VASP, shifted towards our DFT code", "charge": 0, "energy_eV": 1.93}, "HSE06": {"program": "our DFT code", "charge": 0, "energy_eV": 1.91, "by_charge_with_fermi_level_at_valence_band_top_eV": {"+2": 0.63, "+1": 0.88, "0": 1.91, "−1": 4.22}}, "rev-vdW-DF2": {"program": "VASP, shifted towards our DFT code", "charge": 1, "energy_eV": 2.35}, "agreement": {"on_the_sign": "they agree", "spread_eV": 0.44, "spread_as_percent_of_the_mean_size": 21}}, "explaining_quantities": {"about": "These are for the first supercell, and the charges that came out stable, except those whose energy is only an estimate. Each functional relaxes from the last one's structure, and stops once it's predicted to gain under 8 meV more (16 in r²SCAN, after its first step), so distances may be a few hundredths of an Å off its own minimum, or still the last one's. One k-point can split bonds that should be equal, by as much as 6% for a soft centre in a narrow gap, and so a splitting of that size doesn't show a real distortion. A guest's move off its site may be false too. Orbitals are Kohn–Sham ones at the supercell's one k-point, which misses the band edges, and count from that functional's own valence-band top with no correction for the cell's charge, so they aren't transition levels. The nearest atoms needn't all be bonded.", "host_band_edges_on_r²SCAN's_structure_with_the_mean_potentials_aligned": {"r²SCAN": {"valence_band_top_eV": 0.0, "conduction_band_bottom_eV": 2.06}, "HSE06": {"valence_band_top_eV": -0.28, "conduction_band_bottom_eV": 2.12}}, "host_static_permittivity_in_r²SCAN_principal_values": [10.2, 10.2, 10.2], "r²SCAN": {"moments_and_shares": "within VASP's atomic spheres", "nearest_atoms_of_the_replaced_atom_Å": {"P": [2.38, 2.38, 2.38, 2.38]}, "by_charge": {"+2": {"nearest_atoms_Å": {"P": [2.41, 2.42, 2.42, 2.42]}, "guest_off_its_site_Å": 0.02, "largest_move_of_a_host_atom_Å": 0.09, "the_cell's_moment_μB": 0, "highest_filled_orbital": {"eV": -0.58, "percent_on_the_guest": 2}, "lowest_empty_orbital": {"eV": 0.68, "percent_on_the_guest": 81}}, "+1": {"nearest_atoms_Å": {"P": [2.45, 2.45, 2.46, 2.46]}, "guest_off_its_site_Å": 0.01, "largest_move_of_a_host_atom_Å": 0.1, "the_cell's_moment_μB": 1, "moment_on_the_guest_μB": 0.73, "highest_filled_orbital": {"eV": 0.38, "percent_on_the_guest": 79}, "lowest_empty_orbital": {"eV": 1.04, "percent_on_the_guest": 71}}, "0": {"nearest_atoms_Å": {"P": [2.48, 2.48, 2.48, 2.48]}, "guest_off_its_site_Å": 0.01, "largest_move_of_a_host_atom_Å": 0.11, "the_cell's_moment_μB": 2, "moment_on_the_guest_μB": 1.3, "highest_filled_orbital": {"eV": 0.94, "percent_on_the_guest": 71}, "lowest_empty_orbital": {"eV": 1.99, "percent_on_the_guest": 64}}, "-1": {"nearest_atoms_Å": {"P": [2.49, 2.5, 2.5, 2.5]}, "guest_off_its_site_Å": 0.01, "largest_move_of_a_host_atom_Å": 0.13, "the_cell's_moment_μB": 3, "moment_on_the_guest_μB": 1.59, "highest_filled_orbital": {"eV": 1.93, "percent_on_the_guest": 65}, "lowest_empty_orbital": {"eV": 2.38, "percent_on_the_guest": 41}}}}, "HSE06": {"moments_and_shares": "Hirshfeld's and Voronoi's, in our DFT code", "nearest_atoms_of_the_replaced_atom_Å": {"P": [2.38, 2.38, 2.38, 2.39]}, "by_charge": {"+2": {"nearest_atoms_Å": {"P": [2.4, 2.4, 2.4, 2.4]}, "guest_off_its_site_Å": 0.02, "largest_move_of_a_host_atom_Å": 0.08, "the_cell's_moment_μB": 0, "highest_filled_orbital": {"eV": -0.62, "percent_on_the_guest": 1}, "lowest_empty_orbital": {"eV": 1.19, "percent_on_the_guest": 56}}, "+1": {"nearest_atoms_Å": {"P": [2.43, 2.43, 2.43, 2.43]}, "guest_off_its_site_Å": 0.01, "largest_move_of_a_host_atom_Å": 0.09, "the_cell's_moment_μB": 1, "moment_on_the_guest_μB": 0.81, "highest_filled_orbital": {"eV": 0.15, "percent_on_the_guest": 52}, "lowest_empty_orbital": {"eV": 1.59, "percent_on_the_guest": 50}}, "0": {"nearest_atoms_Å": {"P": [2.46, 2.46, 2.47, 2.47]}, "guest_off_its_site_Å": 0.01, "largest_move_of_a_host_atom_Å": 0.09, "the_cell's_moment_μB": 2, "moment_on_the_guest_μB": 1.5, "highest_filled_orbital": {"eV": 0.8, "percent_on_the_guest": 50}, "lowest_empty_orbital": {"eV": 2.4, "percent_on_the_guest": 31}}, "-1": {"nearest_atoms_Å": {"P": [2.48, 2.48, 2.49, 2.49]}, "guest_off_its_site_Å": 0.01, "largest_move_of_a_host_atom_Å": 0.13, "the_cell's_moment_μB": 3, "moment_on_the_guest_μB": 1.94, "highest_filled_orbital": {"eV": 1.9, "percent_on_the_guest": 39}, "lowest_empty_orbital": {"eV": 2.75, "percent_on_the_guest": 17}}}}, "DD-RSH-CAM": {"moments_and_shares": "Hirshfeld's and Voronoi's, in our DFT code", "nearest_atoms_of_the_replaced_atom_Å": {"P": [2.38, 2.38, 2.38, 2.38]}, "by_charge": {"+2": {"nearest_atoms_Å": {"P": [2.4, 2.4, 2.4, 2.4]}, "guest_off_its_site_Å": 0.02, "largest_move_of_a_host_atom_Å": 0.09, "the_cell's_moment_μB": 0, "highest_filled_orbital": {"eV": -0.62, "percent_on_the_guest": 1}, "lowest_empty_orbital": {"eV": 1.41, "percent_on_the_guest": 55}}, "+1": {"nearest_atoms_Å": {"P": [2.42, 2.43, 2.43, 2.43]}, "guest_off_its_site_Å": 0.02, "largest_move_of_a_host_atom_Å": 0.1, "the_cell's_moment_μB": 1, "moment_on_the_guest_μB": 0.83, "highest_filled_orbital": {"eV": 0.02, "percent_on_the_guest": 48}, "lowest_empty_orbital": {"eV": 1.8, "percent_on_the_guest": 49}}, "0": {"nearest_atoms_Å": {"P": [2.46, 2.47, 2.47, 2.47]}, "guest_off_its_site_Å": 0.01, "largest_move_of_a_host_atom_Å": 0.09, "the_cell's_moment_μB": 2, "moment_on_the_guest_μB": 1.52, "highest_filled_orbital": {"eV": 0.66, "percent_on_the_guest": 48}, "lowest_empty_orbital": {"eV": 2.59, "percent_on_the_guest": 29}}, "-1": {"nearest_atoms_Å": {"P": [2.48, 2.48, 2.49, 2.49]}, "guest_off_its_site_Å": 0.01, "largest_move_of_a_host_atom_Å": 0.13, "the_cell's_moment_μB": 3, "moment_on_the_guest_μB": 1.96, "highest_filled_orbital": {"eV": 1.88, "percent_on_the_guest": 37}, "lowest_empty_orbital": {"eV": 2.93, "percent_on_the_guest": 15}}}}}, "structure": {"host": {"relaxed_in": "r²SCAN", "relaxed_by": "our DFT code", "cell": {"a": 5.579}, "sites": [["In", "1a", 0, 0, 0], ["Al", "3c", 0, 0.5, 0.5], ["P", "4e", 0.261, 0.261, 0.261]], "starting_structure": "an ordered model of a disordered alloy, made by putting other elements into a structure from the Materials Project or the Crystallography Open Database and relaxing it with the learned potential PET-OMat"}, "defect_in_r²SCAN": {"supercell_vectors_Å": [[-5.579, -5.579, 5.579], [-5.579, 5.579, 5.579], [-5.579, 0.0, -11.159]], "the_16_nearest_atoms_from_the_guest_by_charge_Å": {"+2": [["P", 1.48, -1.35, -1.34], ["P", -1.48, -1.36, 1.34], ["P", 1.5, 1.34, 1.34], ["P", -1.49, 1.34, -1.35], ["In", -0.03, 2.81, 2.82], ["In", 0.04, 2.8, -2.83], ["In", 0.08, -2.83, 2.81], ["In", -0.07, -2.83, -2.82], ["Al", -2.83, 0.03, 2.83], ["Al", -2.83, -2.84, -0.05], ["Al", -2.84, 2.83, 0.03], ["Al", 2.84, 0.03, -2.83], ["Al", -2.84, -0.05, -2.83], ["Al", 2.84, -2.83, 0.04], ["Al", 2.85, -0.05, 2.82], ["Al", 2.85, 2.83, -0.04]], "+1": [["P", 1.55, 1.35, 1.34], ["P", -1.55, 1.35, -1.35], ["P", 1.53, -1.36, -1.35], ["P", -1.53, -1.37, 1.35], ["In", -0.01, 2.78, 2.78], ["In", 0.01, 2.78, -2.79], ["In", 0.05, -2.8, 2.78], ["In", -0.05, -2.8, -2.79], ["Al", -2.83, 0.01, 2.82], ["Al", 2.83, 0.02, -2.83], ["Al", -2.85, -0.03, -2.82], ["Al", 2.85, -0.03, 2.81], ["Al", -2.84, -2.83, -0.02], ["Al", -2.85, 2.83, 0.02], ["Al", 2.84, -2.83, 0.02], ["Al", 2.85, 2.83, -0.03]], "0": [["P", 1.54, 1.38, 1.38], ["P", -1.53, 1.38, -1.38], ["P", 1.53, -1.39, -1.38], ["P", -1.52, -1.39, 1.38], ["In", 0.01, 2.79, 2.79], ["In", 0.0, 2.79, -2.8], ["In", 0.02, -2.81, 2.79], ["In", -0.01, -2.81, -2.8], ["Al", -2.82, -0.01, 2.81], ["Al", 2.83, 0.0, -2.81], ["Al", -2.82, 2.81, 0.0], ["Al", -2.83, -0.01, -2.81], ["Al", 2.83, -0.01, 2.81], ["Al", -2.82, -2.82, 0.0], ["Al", 2.83, 2.81, -0.01], ["Al", 2.83, -2.82, 0.0]], "-1": [["P", -1.57, -1.37, 1.37], ["P", 1.57, -1.37, -1.37], ["P", 1.58, 1.37, 1.36], ["P", -1.57, 1.37, -1.37], ["In", 0.0, -2.77, 2.76], ["In", 0.03, 2.77, 2.75], ["In", 0.01, -2.77, -2.76], ["In", -0.02, 2.77, -2.77], ["Al", -2.84, -0.01, 2.79], ["Al", -2.84, 0.01, -2.8], ["Al", -2.83, 2.81, -0.01], ["Al", 2.85, -0.01, -2.79], ["Al", 2.85, 0.01, 2.8], ["Al", -2.84, -2.81, 0.02], ["Al", 2.84, 2.81, -0.01], ["Al", 2.85, -2.8, -0.02]]}}}, "notes": {"on all the methods": ["Charges from +2 to −4 were calculated, in a supercell of 48 atoms whose images lie 9.7 Å apart. There, at one mean-value k-point, away from Γ, VASP relaxed 45 defect structures with PBEsol, and then, with r²SCAN, the best at each charge that the defect held. A relaxation stops, often at its first step in the second functional, once it is predicted to gain under 4 meV more in the first or 8 meV in the second (16 after its first step), and that gain is counted. One that runs out of steps may have up to 50 meV left. The size correction (after Kumagai and Oba) uses a static permittivity of 10.2. Of the structures in PBEsol, 16 began from random distortions, at charges of +2, +1, 0 and −1. Where PBEsol left other forms near the best there, the lowest few were relaxed in r²SCAN too. That stage found no clearly lower state that is counted.", "Only the nearest neighbours are listed, so longer bonds may be left out.", "Every value leaves out spin–orbit coupling, which in r²SCAN narrows the host's gap by 0.04 eV (2%).", "The host was relaxed with its symmetry kept. On a coarser k-mesh that both codes took, VASP's gap with the supercell's PAW files differs from our DFT code's in HSE06 by +0.001 eV (+0.1%), and in DD-RSH-CAM by +0.004 eV (+0.1%).", "DD-RSH-CAM's share of exact exchange comes from the electronic permittivity in r²SCAN, and wasn't made self-consistent. Fitted to the screening in the random-phase approximation on r²SCAN's bands, its inverse range is 1.23 Å⁻¹.", "The search can still miss a lower structure. In 91 settled defects of a random sample, twelve further random starting structures at each charge that they held lowered the least energy at some Fermi level by over 0.1 eV in 11, in r²SCAN's first supercell. The median of those falls was 0.4 eV (17% of the gap), and the largest 1.9 eV. Counting unstable charges too, 27 of 424 states fell by over 0.1 eV. This record's values include no such further random structures.", "To scale any error here, 0.1 eV is 4.2% of this crystal's gap in HSE06. The tests and other runs of ours that the methods' notes cite mostly used earlier builds of the programs."], "on r²SCAN": ["Aligned by the mean electrostatic potential, HSE06's valence-band top lies 0.28 eV below r²SCAN's, and its conduction-band bottom 0.06 eV above r²SCAN's, whose gap is 2.06 eV with the supercell's settings. Unless it is said below, a deep level stays put while those edges move, so its depth changes by that edge's shift.", "With r²SCAN, VASP also relaxed the states that are stable or nearly so in a larger supercell, of 96 atoms whose images lie 13.7 Å apart, and corrected them likewise. That changed their energies by −0.06 eV at +2, −0.01 eV at +1, −0.01 eV at 0 and 0.00 eV at −1. The results include those changes, while the structures and the relaxation that follows a capture are the first cell's. Any other charge takes the change of the nearest one that was repeated. Counting from the valence-band top, the first cell alone gave (+2/+1) at 0.37 eV; (+1/0) at 1.11 eV; (0/−1) at 2.37 eV.", "At a charge of +2, it has 4 P at 2.42 Å, where Al had 4 P at 2.38 Å. At a charge of +1, with one unpaired electron and 83% of the atoms' spin on one Nb, it has 4 P at 2.45 Å, where Al had 4 P at 2.38 Å. At a charge of 0, with two unpaired electrons and 83% of the atoms' spin on one Nb, it has 4 P at 2.48 Å, where Al had 4 P at 2.38 Å. At a charge of −1, with three unpaired electrons and 80% of the atoms' spin on one Nb, it has 4 P at 2.50 Å, where Al had 4 P at 2.38 Å.", "These energies put the crystal 12 meV per atom above its competing phases of other formulas, which is within the functional's error, so it is taken as level with them, which narrows the chemical potentials' range or fixes them.", "At a charge of +1 the defect can capture an electron from the conduction-band bottom, which frees 1.29 eV. The atoms then move, by 1.1 amu^½ Å in mass-weighted distance, and give 0.13 eV to phonons, so the emission peaks at 1.15 eV. Of that relaxation, 0.05 eV is the correction for the cell's size, mostly for the ions' polarisation beyond it. The motion and its forces are only those within the cell. By the forces that set off that motion, the phonons' mean energy is 38 meV, and so the Huang–Rhys factor is 3.5. That makes the band 0.17 eV wide at half its height in the cold, and 0.21 eV at 300 K. The two states' parabolas cross 2.5 eV up, which is the classical barrier to capture without light. Any error in HSE06's gap passes into these energies. Stiff modes rule the phonons' mean energy, so the Huang–Rhys factor is a lower bound. This isn't the light of a transition within Nb's own d or f shells, which wasn't calculated. In our tests of an earlier version of this method in GaN, emission peaks were 0.15 to 0.9 eV too low, or 4 to 26% of its gap.", "Where Nb has a partly filled d or f shell, its levels are less sure, since r²SCAN misplaces such a shell.", "With the Fermi level at the valence-band top, the formation energy is 11.39 eV at a charge of −3 and 15.32 eV at −4. By these runs those charges are never stable, and in a larger cell the defect may not keep them.", "At a charge of −2, where it isn't stable, the last carriers may be the band's own, which only so small a cell holds near the defect. The level (0/−1) lies inside r²SCAN's own conduction band, and would leave the gap if it moved with that edge to HSE06's. The level (0/−1) lies so near the conduction-band bottom that the charge −1 may not be stable. HSE06 often makes so wide a gap too narrow, by a few tenths of an eV or, in the widest, by over 2 eV, so levels may lie further from one edge or both than is given, and one just inside the true gap may be missed. The edges' error also passes into the formation energies of charged states, and of those with a shallow or localised carrier.", "The chemical potentials rest on energies at 0 K in r²SCAN, by our DFT code, of the elements, the host and any competing phases, each relaxed within its symmetry and searched for lower magnetic states in small cells. Those phases were picked from lists of known and predicted crystals by earlier calculations and learned potentials' estimates, so one may have been missed. Unmeasured cells that seem to be only the host with a little of the guest weren't counted.", "The formation energy depends only on the difference between the two chemical potentials, and other pairs may give the same."], "on HSE06": ["Our DFT code then relaxed the perfect cell and seven of the defect's structures in HSE06, on the same lattice. The perfect cell's atoms moved by up to 0.01 Å, which gained 0.00 eV, and the defect's structures were given the same moves beforehand. The valence-band top and the gap of 2.40 eV are HSE06's by our DFT code for the crystal's own cell, whose atoms were relaxed likewise, but on a k-mesh and with its symmetry kept. That hardly changed the gap.", "At each structure's end our DFT code searched for a lower electronic state, with the net spin free. The atoms were held in that search, so it can miss a state that is lower only once they have moved. At a charge of −4 it found a state 0.33 eV lower, with a net moment of 2.0 μB, which isn't counted, since a carrier is in a band or a wide orbital there, which gains too much by exchange with itself in so small a cell.", "With r²SCAN, VASP also relaxed the states that are stable or nearly so in a larger supercell, of 96 atoms whose images lie 13.7 Å apart, and corrected them likewise. That changed their energies by −0.06 eV at +2, −0.01 eV at +1, −0.01 eV at 0 and 0.00 eV at −1. HSE06 wasn't run in that cell, and its energies at those charges are given the same changes. Any other charge takes the change of the nearest one that was repeated.", "Counting from the valence-band top, the study from r²SCAN's energies, in the same gap, has (+2/+1) at 0.41 eV; (+1/0) at 1.11 eV; (0/−1) at 2.38 eV.", "At a charge of +2, it has 4 P at 2.40 Å, where Al had 4 P at 2.38 Å. At a charge of +1, with one unpaired electron and 80% of the atoms' spin on one Nb, it has 4 P at 2.43 Å, where Al had 4 P at 2.38 Å. At a charge of 0, with two unpaired electrons and 75% of the atoms' spin on one Nb, it has 4 P at 2.47 Å, where Al had 4 P at 2.38 Å. At a charge of −1, with three unpaired electrons and 65% of the atoms' spin on one Nb, it has 4 P at 2.48 Å, where Al had 4 P at 2.38 Å.", "In HSE06 some of the charge is in a band at a charge of −3, so that state is left out.", "The defect's own relaxation in HSE06 gained 0.01 eV at +2, 0.01 eV at +1, 0.01 eV at 0, 0.01 eV at −1, 0.01 eV at −2 and 0.01 eV at −4.", "The atoms then move, by 1.3 amu^½ Å in mass-weighted distance, and give 0.17 eV to phonons, so the emission peaks at 1.20 eV. Of that relaxation, 0.05 eV is the correction for the cell's size, mostly for the ions' polarisation beyond it. The motion and its forces are only those within the cell. By the forces that set off that motion, the phonons' mean energy is 41 meV, and so the Huang–Rhys factor is 4.3. That makes the band 0.20 eV wide at half its height in the cold, and 0.24 eV at 300 K. The two states' parabolas cross 2.1 eV up, which is the classical barrier to capture without light. Any error in HSE06's gap passes into these energies. Stiff modes rule the phonons' mean energy, so the Huang–Rhys factor is a lower bound. This isn't the light of a transition within Nb's own d or f shells, which wasn't calculated. This hybrid's light, as it's calculated here, wasn't checked against measurement.", "Where Nb has a partly filled d or f shell, its levels are less sure, since its starting structures and spins come from semilocal functionals, and a hybrid too can misplace such a shell. That near the valence-band top, and at so high a charge, (+2/+1) may not lie in the gap at all, given the error of the correction for the cell's size.", "The level (0/−1) lies so near the conduction-band bottom that the charge −1 may not be stable. HSE06 often makes so wide a gap too narrow, by a few tenths of an eV or, in the widest, by over 2 eV, so levels may lie further from one edge or both than is given, and one just inside the true gap may be missed."], "on DD-RSH-CAM": ["Our DFT code then relaxed the perfect cell and seven of the defect's structures in DD-RSH-CAM, on the same lattice. The perfect cell's atoms hardly moved. The valence-band top and the gap of 2.55 eV are DD-RSH-CAM's by our DFT code for the crystal's own cell, whose atoms were relaxed likewise, but on a k-mesh and with its symmetry kept. That hardly changed the gap. DD-RSH-CAM's share of exact exchange falls from 100% at short range to 13% at long range, which is the inverse of the crystal's electronic permittivity, and is half way between at 0.4 Å.", "At each structure's end our DFT code searched for a lower electronic state, with the net spin free. The atoms were held in that search, so it can miss a state that is lower only once they have moved. At a charge of −4 it found a state 0.38 eV lower, with a net moment of 2.0 μB, which isn't counted, since a carrier is in a band or a wide orbital there, which gains too much by exchange with itself in so small a cell.", "With r²SCAN, VASP also relaxed the states that are stable or nearly so in a larger supercell, of 96 atoms whose images lie 13.7 Å apart, and corrected them likewise. That changed their energies by −0.06 eV at +2, −0.01 eV at +1, −0.01 eV at 0 and 0.00 eV at −1. DD-RSH-CAM wasn't run in that cell, and its energies at those charges are given the same changes. Any other charge takes the change of the nearest one that was repeated.", "Counting from the valence-band top, the study from r²SCAN's energies, in HSE06's gap of 2.4 eV, has (+2/+1) at 0.41 eV; (+1/0) at 1.11 eV; (0/−1) at 2.38 eV. That puts (+2/+1) 1.99 eV, (+1/0) 1.29 eV and (0/−1) 0.02 eV below HSE06's conduction-band bottom.", "At a charge of +2, it has 4 P at 2.40 Å, where Al had 4 P at 2.38 Å. At a charge of +1, with one unpaired electron and 81% of the atoms' spin on one Nb, it has 4 P at 2.43 Å, where Al had 4 P at 2.38 Å. At a charge of 0, with two unpaired electrons and 76% of the atoms' spin on one Nb, it has 4 P at 2.47 Å, where Al had 4 P at 2.38 Å. At a charge of −1, with three unpaired electrons and 65% of the atoms' spin on one Nb, it has 4 P at 2.48 Å, where Al had 4 P at 2.38 Å.", "In DD-RSH-CAM some of the charge is in a band at a charge of −3, so that state is left out.", "The defect's own relaxation in DD-RSH-CAM gained 0.01 eV at +2, 0.01 eV at +1, 0.01 eV at 0, 0.01 eV at −1, 0.01 eV at −2 and 0.01 eV at −4.", "The atoms then move, by 1.3 amu^½ Å in mass-weighted distance, and give 0.18 eV to phonons, so the emission peaks at 1.30 eV. Of that relaxation, 0.05 eV is the correction for the cell's size, mostly for the ions' polarisation beyond it. The motion and its forces are only those within the cell. By the forces that set off that motion, the phonons' mean energy is 41 meV, and so the Huang–Rhys factor is 4.5. That makes the band 0.20 eV wide at half its height in the cold, and 0.25 eV at 300 K. The two states' parabolas cross 2.3 eV up, which is the classical barrier to capture without light. Any error in DD-RSH-CAM's gap passes into these energies. Stiff modes rule the phonons' mean energy, so the Huang–Rhys factor is a lower bound. This isn't the light of a transition within Nb's own d or f shells, which wasn't calculated. This hybrid's light, as it's calculated here, wasn't checked against measurement.", "Where Nb has a partly filled d or f shell, its levels are less sure, since its starting structures and spins come from semilocal functionals, and a hybrid too can misplace such a shell. That near the valence-band top, and at so high a charge, (+2/+1) may not lie in the gap at all, given the error of the correction for the cell's size."]}, "run_times": ["HSE06 single point, with a search for lower states, in our DFT code, 2 runs (48 atoms): 54 to 103 s each on 8 vCPUs (AMD EPYC, Intel Xeon).", "HSE06 relaxation, with a search for lower states, in our DFT code, 8 runs (48 atoms): 34 to 591 s each on 8 vCPUs (AMD EPYC, Intel Xeon).", "HSE06 band edges of the host in our DFT code, 2 runs (8 atoms): 5 to 9 s each on 16 vCPUs (AMD EPYC).", "HSE06 relaxation of the host's own cell in our DFT code (8 atoms): 13 s on 8 vCPUs (AMD EPYC).", "DD-RSH-CAM single point, with a search for lower states, in our DFT code, 2 runs (48 atoms): 67 to 142 s each on 8 vCPUs (AMD EPYC, Intel Xeon).", "DD-RSH-CAM relaxation, with a search for lower states, in our DFT code, 8 runs (48 atoms): 33 to 424 s each on 8 vCPUs (AMD EPYC, Intel Xeon).", "DD-RSH-CAM band edges of the host in our DFT code, 2 runs (8 atoms): 6 to 10 s each on 16 vCPUs (AMD EPYC).", "DD-RSH-CAM relaxation of the host's own cell in our DFT code (8 atoms): 36 s on 8 vCPUs (Intel Xeon).", "HSE06 single point of a reference in our DFT code, 2 runs (1 atoms): 11 to 20 s each on 8 vCPUs (AMD EPYC).", "r²SCAN single point, with a search for lower states, in our DFT code, 5 runs (48 atoms): 22 to 147 s each on 8 vCPUs (AMD EPYC, Intel Xeon).", "r²SCAN single point of a reference in our DFT code, 2 runs (1 atoms): 4 to 7 s each on 8 vCPUs (AMD EPYC, Intel Xeon).", "G₀W₀ of the host in our DFT code (8 atoms): 8 s on 16 vCPUs (Intel Xeon).", "G₀W₀ of a doped supercell in our DFT code (48 atoms): 134 s on 16 vCPUs (Intel Xeon)."]}